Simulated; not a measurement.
{"formula": "Ta3CrAl2C2", "space_group": "P3m1", "property": "magnetic ground state among collinear orders", "method": {"name": "r²SCAN", "program": "dft", "known_error": "On metals of V to Ni other than oxides and halides in our tests, it told rightly whether a magnet has a net moment or is an antiferromagnet in 82 of 96, made strong magnets' net moments 14% too large on average, and gave moments to 13 of 22 that have no magnetic order. Its competing phases and elements may have used any of our builds. Put on one zero, their energies agreed within 0.13 meV per atom in nine of ten, but about one magnetic run in fifty ended in another state."}, "notes": ["The moments are spins alone, and a site's is that within a sphere whose radius is about 0.4 of its atom's shortest bond.", "A label such as Ta1 counts that element's sites, in the structure's order.", "The values with spin–orbit coupling rest on a further run, with no atom moved and the spins started along c. All the others leave it out.", "Moments that are too large can reverse the polarisation's sign, as they do in iron.", "r²SCAN puts the magnetic metals Cr, Fe and Co too low in energy beside many of their compounds, so one that has been made can seem unstable, most of all where that element is among its competing phases.", "In our tests r²SCAN made most magnetic metals' net moments too large, a few by over half. A weak moment can be several times too large, and even a large one may not be real."], "caution": "Some of these results are doubtful; see the notes after them.", "values": {"magnetic_order": "ferromagnetic", "kind_of_order_is_decided_in_this_method": false, "net_moment_μB_per_formula_unit": 2.3, "magnetisation_T": 0.24, "site_moments_μB": {"Ta1": -0.04, "Cr": 2.01, "C2": -0.1}, "spin_polarisation_at_fermi_level_percent": -1, "with_spin_orbit": {"sizes_of_spin_moments_μB": {"Cr": 2.01}, "net_spin_moment_μB_per_formula_unit": 2.26}, "without_it_on_the_same_k_points": {"sizes_of_spin_moments_μB": {"Cr": 2.01}, "net_spin_moment_μB_per_formula_unit": 2.27}, "list_of_orders": [{"order": "parallel spins", "energy_meV_per_magnetic_atom": 0}, {"order": "spins opposed in none of the Cr–Cr pairs at 3.05 Å, none at 5.28 Å and all at 13.71 Å", "energy_meV_per_magnetic_atom": 4.6}, {"order": "spins opposed in 1/3 of the Cr–Cr pairs at 3.05 Å, 2/3 at 5.28 Å and none at 13.71 Å", "energy_meV_per_magnetic_atom": 26}, {"order": "spins opposed in 2/3 of the Cr–Cr pairs at 3.05 Å, 1/3 at 5.28 Å and none at 13.71 Å", "energy_meV_per_magnetic_atom": 58}]}, "structure": {"cell": {"a": 3.053, "c": 13.705}, "sites": [["Ta", "1a", 0, 0, 0], ["Ta", "1a", 0, 0, 0.3268], ["Ta", "1b", "1/3", "2/3", 0.5109], ["Cr", "1b", "1/3", "2/3", 0.8334], ["Al", "1a", 0, 0, 0.6755], ["Al", "1b", "1/3", "2/3", 0.1629], ["C", "1c", "2/3", "1/3", 0.4193], ["C", "1c", "2/3", "1/3", 0.9034]], "relaxed_in": "r²SCAN", "starting_structure": "a calculated one from the Open Quantum Materials Database"}, "ground_state": {"method": "r²SCAN", "program": "dft", "energy_above_hull_meV_per_atom": 99}, "notes_on_the_results": {"notes": ["By their coarse meshes of k-points, the list's energies can be several meV off.", "The polarisation is averaged over about 0.1 eV, and is negative since it favours the minority spin.", "The magnetic order is undecided, since the lowest states are too close to rank with confidence. One of them has opposed spins and no net moment, and the values are for another.", "This is the lowest state found from ten collinear starts. The list's distances and energies, per Cr, are from rougher runs with fewer k-points, on the structure relaxed from parallel spins. With the two compared states relaxed and with the full k-points, the best other state lies 1.6 meV per Cr higher. The list leaves out further states, from +99 up."]}}